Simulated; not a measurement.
{"formula": "BaZnF4", "space_group": "Cmc2_1", "property": "the elastic constants, and the bulk, shear and Young's moduli, in a hybrid", "method": {"name": "small strains in a hybrid, starting from the crystal as relaxed in B3LYP", "program": "dft", "run_in": "B3LYP", "as_run": ["The DFT code strained the relaxed crystal in B3LYP. Its stresses are corrected for a coarse k-mesh by runs of r²SCAN."], "by_quantity": ["bulk modulus: B3LYP, Hill's mean"], "in_general": "The crystal is strained slightly along each independent direction, in the hybrid that relaxed it and its own magnetic order. Each cell's atoms are relaxed on a coarse k-mesh, and r²SCAN's change of stress on a fine one corrects for that, except in a magnetic or correlated insulator, or where a strain nearly closes r²SCAN's gap. The moduli are Hill's means at 0 K. The DFT code relaxes the crystal and each strained cell's atoms, and gives the stresses. Our own scripts combine them and fit the constants."}, "notes": ["The DFT code strained the relaxed crystal in B3LYP. Its stresses are corrected for a coarse k-mesh by runs of r²SCAN."], "structure": {"cell": {"a": 4.214, "b": 14.938, "c": 5.965}, "sites": [["Ba", "4a", 0, 0.1508, 0], ["Zn", "4a", 0, 0.4154, 0.0436], ["F", "4a", 0, 0.0787, 0.565], ["F", "4a", 0, 0.3026, 0.236], ["F", "4a", 0, 0.3374, 0.772], ["F", "4a", 0, 0.4692, 0.376]], "relaxed_in": "B3LYP", "starting_structure": "a measured one from the Crystallography Open Database"}, "values": {"bulk_modulus_in_GPa": 59, "shear_modulus_in_GPa": 24, "Young's_modulus_in_GPa": 64}, "notes_on_the_results": {"notes": ["Elastic constants in GPa (atoms relaxed under strains of about 1%, x along a and y in the plane of a and b): C₁₁ = 124, C₁₂ = 41.7, C₁₃ = 63.9, C₂₂ = 71.8, C₂₃ = 37.4, C₃₃ = 80.1, C₄₄ = 17.5, C₅₅ = 42.2, C₆₆ = 26.6.", "A polycrystal, by Hill's mean: bulk modulus 59.3 GPa, shear modulus 24.4 GPa, Young's modulus 64.4 GPa, Poisson's ratio 0.32.", "Held at the hybrid's lattice and not its own, and with its atoms relaxed, r²SCAN gives a bulk modulus of 52.9 GPa and a shear modulus of 24.0 GPa."]}, "run_times": {"this_calculation": ["r²SCAN relaxation in a fixed cell for the elastic constants, 7 runs (12 atoms, 135 k-points): from 26 s (6 steps) to 43 s (7 steps) on 16 vCPUs, summing to 4.2 min.", "B3LYP relaxation in a fixed cell for the elastic constants, 6 runs (12 atoms, 36 k-points): from 2.2 min (5 steps) to 8.1 min (6 steps) on 16 vCPUs, summing to 23 min.", "r²SCAN single point for the elastic constants, 12 runs (12 atoms): from 9 s (36 k-points) to 26 s (135 k-points) on 4 vCPUs (Intel Xeon), summing to 3.2 min.", "Together these used 7.5 vCPU-hours."]}}